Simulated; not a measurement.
{"formula": "Ta2Ir2SnSi", "space_group": "Pm", "property": "band gap", "method": {"name": "HSE06, without phonons or spin–orbit coupling, but for the values that name the coupling", "program": "dft", "known_error": "In our tests on nine compounds of Pd, Pt or Ir without moments, none an oxide, fluoride or chloride, HSE06 missed the measured gap by 0.3 eV on average, either way."}, "notes": ["In our tests on eight semiconductors of Ru or Ir, HSE06's gaps were 0.3 eV wider than measured on average, and r²SCAN's were the nearer in six.", "The change that spin–orbit coupling makes to the gap is from HSE06 made self-consistent with it.", "Coordinates of k are in the reciprocal axes of the conventional cell."], "values": {"band_gap_eV": 1.48, "gap_type": "indirect", "valence_top_at": "zone-boundary point k = (0.5, 0, −0.5)", "conduction_bottom_at": "zone-boundary point k = (0, 0.5, 0)", "least_direct_gap_eV": 1.71, "least_direct_gap_at": "Γ", "band_gap_with_spin_orbit_eV": 1.45, "least_direct_gap_with_spin_orbit_eV": 1.63}, "structure": {"cell": {"a": 10.49, "b": 4.279, "c": 10.511, "beta": 109.46}, "sites": [["Ta", "1a", 0, 0, 0], ["Ta", "1a", 0.2433, 0, 0.7532], ["Ta", "1a", 0.4924, 0, 0.487], ["Ta", "1a", 0.7507, 0, 0.247], ["Ta", "1b", 0.1212, 0.5, 0.3647], ["Ta", "1b", 0.3694, 0.5, 0.1214], ["Ta", "1b", 0.6266, 0.5, 0.8763], ["Ta", "1b", 0.8677, 0.5, 0.6211], ["Ir", "1a", 0.0007, 0, 0.2415], ["Ir", "1a", 0.2413, 0, 0.9996], ["Ir", "1a", 0.497, 0, 0.7476], ["Ir", "1a", 0.7364, 0, 0.4872], ["Ir", "1b", 0.1184, 0.5, 0.6333], ["Ir", "1b", 0.3683, 0.5, 0.3602], ["Ir", "1b", 0.6326, 0.5, 0.1302], ["Ir", "1b", 0.8799, 0.5, 0.8802], ["Sn", "1a", 0.4979, 0, -0.0001], ["Sn", "1a", 0.7474, 0, 0.746], ["Sn", "1a", 0.9965, 0, 0.4962], ["Sn", "1b", 0.3685, 0.5, 0.6189], ["Si", "1a", 0.2462, 0, 0.2441], ["Si", "1b", 0.1202, 0.5, 0.8749], ["Si", "1b", 0.6209, 0.5, 0.368], ["Si", "1b", 0.8747, 0.5, 0.1223]], "relaxed_in": "r²SCAN", "starting_structure": "a calculated one from the Open Quantum Materials Database"}, "ground_state": {"method": "r²SCAN", "program": "dft", "energy_above_hull_meV_per_atom": 47, "band_gap_eV": 1.04, "band_gap_with_spin_orbit_eV": 1.01, "magnetic_order": "none"}, "run_times": {"this_property": ["HSE06 single point with band energies (24 atoms, 48 k-points, bands at 7 k-points): 1.8 min on 32 vCPUs (Intel Xeon).", "HSE06 single point with band energies (24 atoms, 12 k-points, bands at 1 k-point): 30 s on 16 vCPUs (AMD EPYC).", "HSE06+SOC single point with band energies (24 atoms, 12 k-points, bands at 1 k-point): 3.9 min on 32 vCPUs (Intel Xeon).", "Together these used 3.2 vCPU-hours."]}}